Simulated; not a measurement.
{"material": "amorphous Al₂O₃", "defect": "Se in place of Al", "method": "These results are calculated by density functional theory, in the hybrid HSE06 unless a key names another functional. The film is modelled by 6 periodic cells, with no surface, which were chosen from 8 for a low energy and a wide gap. First the learned potential PET-MAD-S 1.6 quenched them from the melt at about 60 K/ps, with springs to keep hot anions from pairing. r²SCAN then aged each by keeping whichever of over 100 local disturbances lowered it, and r²SCAN+rVV10 relaxed it to zero stress. Plain r²SCAN then relaxed its atoms once more. Each site is a random Al atom of a cell. The film only relaxes about the defect, and isn't melted or annealed with it, so an impurity that was there during growth may be bonded otherwise. Our plane-wave PAW DFT code relaxed each charge at fixed volume and spin, first in r²SCAN (500 eV) from distorted starts and from the neighbouring charges' structures, and then in HSE06 (450 eV) from the best of those, at the k-point (¼, ¼, ¼), with Γ too for the band edges. Spin–orbit coupling and zero-point motion are left out. Charged cells have Kumagai and Oba's correction, and vertical levels that of Gake et al., both in our own code, with the film's dielectric constants from perturbation theory in r²SCAN, at Γ in one to three of its cells.", "known_error": "In our tests, mostly on vacancies, H and main-group guests in oxides and nitrides, a site's thermodynamic level in HSE06 moved by 0.05 eV in VASP at the same structures (root mean square), by 0.2 in a cell four times as large, and by 0.2 with 60% more starts, which moved a mean of six sites by 0.1. Most hardly moved, and a few by 1 eV or more. Those starts moved HSE06's vertical levels by 0.4 eV, and formation energies in both HSE06 and r²SCAN by 0.2, apart from two sites in Si₃N₄. Where we compared them, HSE06's gaps of such cells lay from about 1.5 eV under measured ones (SiO₂ and AlN) to about 1 over (Nb₂O₅), so whether a level near an edge is in a real film's gap isn't settled.", "check_against_measurements": "In HSE06, eleven vertical levels in amorphous oxides were 0.9 eV from measured absorption, photoemission and detrapping energies (root mean square), which misses our bar of 0.6, though an absorption also has the attraction that these leave out. The error in a change was 1.2 eV, against 2.1 for predicting none. HSE06's thermodynamic levels in two silicate glasses failed against redox potentials in melts: under 80% of pairs were in order, and changes were worse than predicting none. A melt compensates each charge and these cells don't, and the errors follow the defect's charge, by about 1 eV for each unit.", "definitions": "A level is the Fermi level at which two relaxed charges are equal in energy, whatever barrier lies between them. A vertical level keeps the atoms of its first charge, and has no attraction between electron and hole. Each method's edges are its own highest filled and lowest empty levels of the same cell with nothing added. They can be tail states, and they and the film's own traps can lie on the miscoordinated atoms that a fast quench leaves. U is the level at which a charge gains an electron less that at which it loses one. It is given only at sites where every carrier is on or beside the defect, and the spin on the Se changes in both steps with no bond between anions made or broken, so its mean needn't be the difference of the mean levels. A carrier counts as spread if under about half of it lies in a sphere of 15 atoms' volume. So small a cell can't hold a shallow, hydrogen-like state. A state with no unpaired electron is spin-restricted. Each method has its own state of each charge, which is the lowest that it found, except that one with a spread carrier has to be 0.7 eV lower to count, and one with a carrier trapped elsewhere 0.5 eV. Charges that weren't tried can be lower, as the film itself can trap further carriers. A bond is any contact within 0.45 Å of the covalent radii's sum that no third atom bridges at over 80°. Formation energies have the Fermi level at the method's own valence edge, and exchange atoms with trigonal Se and fcc Al. They leave out what the glass itself gained, where undoing the defect shows a gain. If the Se held all the change, its formal valence would be the charge plus 3. An atom's spin or share is that in its Voronoi cell.", "charges_tried": ["+3", "+2", "+1", "0"], "site": "3 of 6", "place_angstrom": [2.87, 0.37, 9.79], "bonds_of_the_Al_that_was_there_in_r2scan": "O at 1.68, O at 1.77, O at 1.79, O at 1.79 Å", "the_host_cells_atoms_by_number_of_bonds_in_r2scan": {"Al": {"4": 24, "5": 19, "6": 1}, "O": {"2": 4, "3": 59, "4": 3}}, "structure_before_relaxing_made_from_the_r2scan_host": {"lattice_angstrom": [[10.36, -0.039, 0.271], [-0.034, 10.699, -0.003], [0.277, 0.0, 10.578]], "positions_angstrom": {"Al1": [6.64, 3.49, 2.89], "Al2": [4.87, 0.6, 7.61], "Al3": [2.27, 4.06, 1.76], "Al4": [3.29, 3.56, 9.6], "Al5": [0.26, 8.84, 6.88], "Al6": [3.86, 2.22, 3.16], "Al7": [3.17, 7.87, 3.93], "Al8": [5.97, -0.2, 2.23], "Al9": [10.06, 8.43, 10.14], "Al10": [8.07, 2.17, 9.55], "Al11": [4.71, -0.04, 4.65], "Al12": [8.14, 10.13, 8.16], "Al13": [0.46, 6.26, 5.13], "Al14": [3.46, 5.35, 4.43], "Al15": [5.37, 5.02, 0.51], "Al16": [1.55, 4.8, 7.58], "Al17": [7.13, 4.72, 5.48], "Al18": [10.1, 0.79, 10.67], "Al19": [1.89, 7.46, 0.78], "Al20": [8.29, 7.27, 4.02], "Al21": [7.85, 9.95, 4.78], "Al22": [5.95, 6.98, 3.01], "Al23": [0.23, 5.87, 2.11], "Al24": [1.54, 1.74, 7.71], "Al25": [4.91, 2.13, 0.48], "Al26": [2.73, 7.64, 8.69], "Al27": [7.89, 6.03, 0.9], "Al28": [6.01, 8.45, 6.64], "Al29": [8.56, 1.35, 2.71], "Al30": [9.77, 3.57, 4.16], "Al31": [2.48, 9.98, 6.29], "Al32": [5.62, 10.11, 9.77], "Al33": [0.95, 1.42, 2.79], "Al34": [4.57, 7.96, 0.97], "Al35": [2.71, 10.08, 2.18], "Al36": [9.54, 3.67, 7.27], "Al37": [4.51, 5.61, 7.4], "Al38": [10.14, 9.27, 2.44], "Al39": [4.81, 3.06, 5.75], "Al40": [7.15, 7.49, 9.43], "Al41": [9.93, 0.85, 5.75], "Al42": [10.46, 4.06, 10.46], "Al43": [6.22, 3.58, 8.28], "O44": [9.73, 6.1, 3.99], "O45": [8.01, 3.18, 8.09], "O46": [0.76, 10.31, 5.93], "O47": [9.71, 9.16, 8.56], "O48": [5.12, 10.07, 6.33], "O49": [7.03, 6.0, 4.34], "O50": [5.39, 2.39, 2.24], "O51": [5.5, 8.72, 2.36], "O52": [8.98, 8.91, 3.73], "O53": [2.1, 6.56, 4.51], "O54": [1.24, 0.91, 9.28], "O55": [1.8, 3.81, 10.6], "O56": [6.08, 3.57, 4.6], "O57": [1.96, 5.85, 1.54], "O58": [8.75, 4.0, 5.64], "O59": [3.99, 3.88, 0.65], "O60": [2.33, 10.07, 0.54], "O61": [8.89, 0.64, 4.27], "O62": [9.52, 5.29, 1.0], "O63": [4.83, 7.33, 7.3], "O64": [8.72, 0.54, 9.47], "O65": [9.81, 9.76, 0.74], "O66": [3.24, 9.4, 4.8], "O67": [7.5, 0.5, 1.72], "O68": [6.82, 5.84, 10.0], "O69": [4.52, 6.76, 4.11], "O70": [0.61, 4.18, 2.72], "O71": [6.48, 0.24, 8.48], "O72": [6.27, 4.9, 6.99], "O73": [6.35, -0.06, 4.04], "O74": [3.4, 4.04, 3.31], "O75": [10.36, 2.04, 7.15], "O76": [5.26, 6.37, 12.15], "O77": [8.5, 10.51, 6.46], "O78": [2.94, 0.8, 7.09], "O79": [3.82, 1.87, 9.85], "O80": [7.62, 7.09, 2.31], "O81": [2.41, 2.12, 2.14], "O82": [4.13, 1.72, 4.85], "O83": [1.13, 10.33, 2.92], "O84": [2.72, 6.01, 7.96], "O85": [10.08, 7.45, 6.29], "O86": [6.79, 4.61, 1.56], "O87": [3.88, 4.59, 5.97], "O88": [6.04, 8.53, 10.32], "O89": [5.19, 0.34, 0.63], "O90": [4.09, 0.24, 2.92], "O91": [7.08, 8.35, 5.21], "O92": [0.41, 2.14, 4.32], "O93": [2.04, 8.68, 7.39], "O94": [2.98, 8.29, 2.2], "O95": [10.09, 1.34, 1.84], "O96": [8.33, 3.04, 3.17], "O97": [6.45, 2.78, 9.97], "O98": [4.09, 10.17, 8.88], "O99": [7.21, 8.49, 7.98], "O100": [10.36, 4.52, 8.72], "O101": [8.67, 7.4, 10.3], "O102": [3.35, 7.56, -0.3], "O103": [0.7, 4.76, 6.04], "O104": [5.34, 2.32, 7.24], "O105": [2.33, 3.29, 8.04], "O106": [1.25, 7.65, 9.76], "O107": [4.68, 4.48, 8.83], "O108": [9.48, 2.62, 10.47], "O109": [10.73, 7.66, 2.03], "Se110": [2.87, 0.37, 9.79]}}, "gap_in_hse06_ev": 5.53, "gap_in_r2scan_ev": 4.41, "levels": [{"charges": "+3/+2", "above_valence_edge_in_hse06_ev": 1.37, "below_conduction_edge_in_hse06_ev": 4.15, "above_valence_edge_in_r2scan_ev": 0.29}, {"charges": "+2/+1", "above_valence_edge_in_hse06_ev": 0.58, "below_conduction_edge_in_hse06_ev": 4.95, "above_valence_edge_in_r2scan_ev": -0.23}, {"charges": "+1/0", "above_valence_edge_in_hse06_ev": 3.06, "below_conduction_edge_in_hse06_ev": 2.46, "above_valence_edge_in_r2scan_ev": 2.03}, {"charges": "+3/+1", "above_valence_edge_in_hse06_ev": 0.98, "below_conduction_edge_in_hse06_ev": 4.55, "above_valence_edge_in_r2scan_ev": 0.03}], "vertical_levels": [{"from_charge": "+3", "to_charge": "+2", "above_valence_edge_in_hse06_ev": 4.52, "below_conduction_edge_in_hse06_ev": 1.0}, {"from_charge": "+2", "to_charge": "+3", "above_valence_edge_in_hse06_ev": -1.18, "below_conduction_edge_in_hse06_ev": 6.7, "notes_on_hse06": ["Here it lies within the valence band."]}, {"from_charge": "+2", "to_charge": "+1", "above_valence_edge_in_hse06_ev": 2.61, "below_conduction_edge_in_hse06_ev": 2.92}, {"from_charge": "0", "to_charge": "+1", "above_valence_edge_in_hse06_ev": 0.98, "below_conduction_edge_in_hse06_ev": 4.55}], "u_by_charge_in_hse06_ev": {"+2": -0.8, "+1": 2.49}, "states_in_hse06": [{"charge": "+3", "unpaired_electrons": 0, "lowest_of_the_charges_tried_at_fermi_levels": "below 0.98 eV", "formation_energy_in_r2scan_ev": 6.27, "correction_included_in_hse06_ev": 2.05, "bonds_of_the_added_Se": "O at 1.59, O at 1.60, O at 1.65, O at 1.71 Å", "unpaired_electrons_tried_in_either_method": [0, 2], "starts": {"HSE06": 1, "r²SCAN": 17}, "largest_force_ev_per_angstrom": 0.02, "relaxed_positions_of_atoms_that_moved_over_0.15_angstrom": {"Al2": [4.56, 0.88, 7.39], "Al3": [2.25, 3.9, 1.85], "Al5": [0.45, 8.83, 6.79], "Al7": [3.08, 7.71, 3.79], "Al10": [8.02, 2.1, 9.31], "Al11": [5.22, -0.03, 4.68], "Al12": [8.37, 9.84, 8.02], "Al16": [1.5, 4.88, 7.71], "Al17": [7.13, 5.08, 5.53], "Al18": [9.41, 0.66, 11.19], "Al20": [8.5, 7.08, 3.73], "Al23": [0.28, 5.72, 2.01], "Al26": [2.94, 7.81, 8.62], "Al27": [7.9, 5.86, 0.75], "Al28": [5.7, 8.93, 7.02], "Al29": [8.3, 1.28, 3.0], "Al31": [2.58, 10.03, 6.11], "Al32": [6.27, 10.29, 9.77], "Al33": [0.79, 1.43, 2.89], "Al34": [4.68, 8.04, 0.9], "Al35": [2.72, 10.01, 2.71], "Al37": [4.45, 5.75, 7.48], "Al39": [4.95, 3.28, 5.74], "Al42": [10.44, 3.77, 10.51], "Al43": [6.22, 3.74, 8.29], "O44": [9.79, 5.89, 3.93], "O47": [9.9, 9.16, 8.54], "O48": [4.39, 10.18, 6.21], "O49": [7.09, 6.56, 4.61], "O51": [5.65, 8.79, 2.33], "O52": [8.83, 8.78, 3.71], "O53": [2.08, 6.39, 4.41], "O55": [1.79, 3.57, 10.68], "O56": [6.06, 4.03, 4.53], "O57": [2.0, 5.72, 1.45], "O58": [8.7, 4.2, 5.66], "O60": [2.31, 10.55, 0.83], "O61": [9.13, 0.47, 4.29], "O62": [9.5, 5.07, 0.96], "O63": [4.68, 7.56, 7.6], "O64": [8.01, 0.26, 9.41], "O66": [2.83, 9.29, 4.44], "O67": [7.6, 0.53, 1.52], "O71": [5.8, -0.18, 8.13], "O72": [6.2, 5.07, 7.03], "O73": [6.74, 0.37, 3.79], "O78": [2.81, 0.97, 7.06], "O79": [3.8, 1.72, 9.75], "O80": [7.64, 6.82, 2.22], "O81": [2.4, 2.0, 2.38], "O82": [4.51, 1.79, 4.9], "O85": [10.13, 7.53, 6.14], "O86": [6.72, 4.49, 1.41], "O88": [6.21, 8.63, 10.29], "O90": [4.29, 0.18, 3.05], "O91": [6.38, 9.28, 5.38], "O92": [0.32, 2.25, 4.43], "O93": [2.16, 8.66, 7.19], "O95": [9.87, 1.43, 2.01], "O96": [8.2, 3.02, 3.31], "O97": [6.42, 2.64, 9.83], "O98": [3.48, 9.93, 9.03], "O100": [10.34, 4.42, 8.83], "O101": [8.77, 7.3, 10.23], "O103": [0.64, 4.82, 6.19], "O104": [5.34, 2.48, 7.26], "O106": [1.42, 7.84, 9.79], "O107": [4.68, 4.59, 8.95], "O108": [9.44, 2.26, 10.3], "Se110": [2.78, 0.35, 9.92]}}, {"charge": "+2", "unpaired_electrons": 1, "carriers": "on or beside the defect", "formation_energy_in_r2scan_ev": 6.57, "correction_included_in_hse06_ev": 0.92, "bonds_of_the_added_Se": "O at 1.65, O at 1.67, O at 1.71, O at 2.07 Å", "atoms_with_most_spin": [{"atom": "O79", "spin": 0.31, "from_the_added_atom_angstrom": 2.1, "bonds": "Al at 1.86, Al at 1.97, Se at 2.07, Al at 2.07 Å"}, {"atom": "Se110", "spin": 0.27}, {"atom": "O60", "spin": 0.22, "from_the_added_atom_angstrom": 1.7, "bonds": "Se at 1.67, Al at 1.96 Å"}, {"atom": "O54", "spin": 0.11, "from_the_added_atom_angstrom": 1.7, "bonds": "Se at 1.71, Al at 1.87 Å"}], "other_minima": [{"uncorrected_energy_over_this_in_hse06_ev": 0.35, "unpaired_electrons": 1}], "unpaired_electrons_tried_in_either_method": [1], "starts": {"HSE06": 2, "r²SCAN": 26}, "largest_force_ev_per_angstrom": 0.017, "relaxed_positions_of_atoms_that_moved_over_0.15_angstrom": {"Al2": [4.43, 0.85, 7.75], "Al3": [2.24, 3.9, 1.79], "Al5": [0.44, 8.82, 6.82], "Al7": [3.12, 7.69, 3.9], "Al10": [8.04, 2.11, 9.31], "Al11": [5.14, -0.01, 4.76], "Al12": [8.34, 9.83, 8.05], "Al16": [1.48, 4.88, 7.71], "Al17": [7.1, 5.02, 5.52], "Al18": [9.36, 0.63, 11.17], "Al20": [8.5, 7.07, 3.74], "Al23": [0.27, 5.72, 2.01], "Al24": [1.45, 1.83, 7.81], "Al26": [2.92, 7.79, 8.64], "Al27": [7.89, 5.86, 0.77], "Al28": [5.67, 8.96, 7.07], "Al29": [8.26, 1.24, 3.01], "Al31": [2.57, 10.08, 6.18], "Al32": [6.29, 10.28, 9.85], "Al33": [0.78, 1.41, 2.88], "Al35": [2.68, 9.93, 2.71], "Al37": [4.45, 5.74, 7.47], "Al42": [10.44, 3.78, 10.5], "O44": [9.8, 5.89, 3.94], "O47": [9.87, 9.15, 8.56], "O48": [4.38, 10.22, 6.35], "O49": [7.09, 6.51, 4.59], "O52": [8.8, 8.79, 3.75], "O53": [2.1, 6.37, 4.45], "O55": [1.8, 3.56, 10.65], "O56": [6.03, 3.95, 4.54], "O57": [1.97, 5.72, 1.44], "O58": [8.69, 4.17, 5.64], "O60": [2.19, 10.02, 0.81], "O61": [9.06, 0.48, 4.33], "O62": [9.49, 5.07, 0.97], "O63": [4.66, 7.55, 7.62], "O64": [8.05, 0.27, 9.48], "O65": [9.65, 9.66, 0.81], "O66": [2.88, 9.29, 4.51], "O67": [7.55, 0.5, 1.55], "O70": [0.58, 4.02, 2.65], "O71": [5.88, -0.19, 8.2], "O72": [6.21, 5.07, 7.03], "O73": [6.66, 0.38, 3.83], "O75": [10.25, 2.04, 7.27], "O78": [2.75, 1.01, 7.04], "O79": [4.03, 1.88, 9.5], "O80": [7.64, 6.84, 2.22], "O81": [2.37, 1.95, 2.27], "O82": [4.42, 1.76, 4.85], "O83": [0.97, 10.31, 2.97], "O86": [6.71, 4.51, 1.46], "O88": [6.22, 8.61, 10.33], "O90": [4.22, 0.16, 3.04], "O91": [6.32, 9.27, 5.41], "O92": [0.32, 2.22, 4.41], "O93": [2.15, 8.68, 7.25], "O95": [9.84, 1.35, 2.02], "O96": [8.18, 2.99, 3.29], "O98": [3.49, 10.14, 9.04], "O100": [10.3, 4.43, 8.83], "O101": [8.76, 7.28, 10.23], "O103": [0.62, 4.8, 6.19], "O106": [1.39, 7.76, 9.79], "O108": [9.42, 2.28, 10.33], "Se110": [2.75, 0.4, 10.15]}}, {"charge": "+1", "unpaired_electrons": 0, "carriers": "on or beside the defect", "lowest_of_the_charges_tried_at_fermi_levels": "above 0.98 eV and below 3.06 eV", "formation_energy_in_r2scan_ev": 6.33, "correction_included_in_hse06_ev": 0.31, "bonds_of_the_added_Se": "O at 1.65, O at 1.70, O at 1.76 Å", "unpaired_electrons_tried_in_either_method": [0, 2], "starts": {"HSE06": 1, "r²SCAN": 37}, "largest_force_ev_per_angstrom": 0.015, "relaxed_positions_of_atoms_that_moved_over_0.15_angstrom": {"Al2": [4.47, 1.01, 7.81], "Al3": [2.26, 3.91, 1.81], "Al10": [8.09, 2.22, 9.4], "Al11": [5.15, 0.01, 4.76], "Al12": [8.19, 9.97, 8.17], "Al16": [1.5, 4.87, 7.71], "Al17": [7.13, 5.04, 5.53], "Al18": [9.35, 0.66, 11.11], "Al20": [8.48, 7.11, 3.76], "Al23": [0.25, 5.73, 2.07], "Al24": [1.5, 1.85, 7.84], "Al26": [2.89, 7.7, 8.59], "Al27": [7.88, 5.9, 0.79], "Al28": [5.7, 8.97, 7.04], "Al29": [8.31, 1.21, 3.02], "Al31": [2.61, 10.11, 6.2], "Al32": [5.41, 10.09, 9.76], "Al33": [0.8, 1.41, 2.89], "Al35": [2.74, 10.04, 2.63], "Al39": [4.93, 3.22, 5.72], "Al42": [10.47, 3.87, 10.53], "Al43": [6.23, 3.75, 8.3], "O44": [9.8, 5.96, 3.97], "O48": [4.43, 10.26, 6.39], "O49": [7.09, 6.53, 4.61], "O52": [8.82, 8.82, 3.75], "O54": [1.43, 0.99, 9.44], "O55": [1.83, 3.63, 10.66], "O56": [6.08, 3.97, 4.54], "O58": [8.71, 4.17, 5.65], "O60": [2.6, 10.65, 0.85], "O61": [9.1, 0.48, 4.37], "O63": [4.65, 7.57, 7.62], "O64": [8.36, 0.46, 9.49], "O66": [2.91, 9.35, 4.53], "O67": [7.62, 0.42, 1.6], "O71": [6.03, -0.14, 8.2], "O72": [6.24, 5.12, 7.05], "O73": [6.7, 0.37, 3.85], "O75": [10.3, 2.08, 7.29], "O78": [2.78, 1.02, 7.07], "O79": [4.16, 1.9, 9.46], "O80": [7.63, 6.88, 2.25], "O81": [2.37, 2.03, 2.39], "O82": [4.44, 1.8, 4.85], "O85": [10.18, 7.55, 6.2], "O90": [4.29, 0.18, 3.05], "O91": [6.33, 9.25, 5.4], "O92": [0.33, 2.22, 4.44], "O95": [9.86, 1.31, 2.03], "O96": [8.21, 2.96, 3.3], "O98": [3.72, 10.15, 9.06], "O103": [0.64, 4.82, 6.19], "O104": [5.42, 2.49, 7.22], "O107": [4.69, 4.63, 8.93], "O108": [9.43, 2.45, 10.47], "Se110": [2.24, -0.41, 9.96]}}, {"charge": "0", "unpaired_electrons": 1, "carriers": "on or beside the defect", "lowest_of_the_charges_tried_at_fermi_levels": "above 3.06 eV", "formation_energy_in_r2scan_ev": 8.36, "bonds_of_the_added_Se": "O at 1.67, O at 1.76 Å", "atoms_with_most_spin": [{"atom": "Se110", "spin": 0.59}, {"atom": "O60", "spin": 0.14, "from_the_added_atom_angstrom": 1.8, "bonds": "Se at 1.76, Al at 1.85, Al at 2.01 Å"}, {"atom": "O98", "spin": 0.1, "from_the_added_atom_angstrom": 1.7, "bonds": "Se at 1.67, Al at 1.99 Å"}], "other_minima": [{"uncorrected_energy_over_this_in_hse06_ev": 0.23, "unpaired_electrons": 1}], "unpaired_electrons_tried_in_either_method": [1], "starts": {"HSE06": 2, "r²SCAN": 29}, "largest_force_ev_per_angstrom": 0.042, "relaxed_positions_of_atoms_that_moved_over_0.15_angstrom": {"Al2": [4.34, 1.02, 7.89], "Al3": [2.27, 3.89, 1.77], "Al5": [0.44, 8.8, 6.72], "Al7": [3.08, 7.65, 3.96], "Al8": [6.09, -0.06, 2.16], "Al10": [7.99, 2.19, 9.37], "Al11": [5.23, 0.1, 4.79], "Al12": [8.4, 9.89, 7.99], "Al15": [5.26, 5.15, 0.47], "Al17": [7.15, 5.07, 5.51], "Al18": [9.8, 0.74, 10.94], "Al19": [1.97, 7.28, 0.78], "Al20": [8.52, 7.11, 3.74], "Al23": [0.26, 5.7, 2.02], "Al24": [1.31, 1.75, 7.97], "Al26": [2.91, 7.85, 8.64], "Al27": [7.87, 5.92, 0.77], "Al28": [5.62, 9.07, 7.09], "Al29": [8.45, 1.25, 2.86], "Al31": [2.59, 10.08, 6.2], "Al32": [6.34, 10.32, 9.83], "Al34": [4.53, 8.2, 0.92], "Al35": [2.92, 9.85, 2.73], "Al37": [4.43, 5.78, 7.48], "Al39": [4.97, 3.26, 5.77], "Al42": [10.42, 3.84, 10.5], "Al43": [6.19, 3.77, 8.29], "O44": [9.79, 5.88, 3.93], "O47": [9.88, 9.09, 8.48], "O48": [4.36, 10.3, 6.31], "O49": [7.13, 6.57, 4.64], "O51": [5.6, 8.85, 2.39], "O53": [2.1, 6.31, 4.51], "O54": [0.71, 0.89, 9.36], "O55": [1.77, 3.58, 10.64], "O56": [6.1, 3.99, 4.53], "O57": [1.95, 5.67, 1.46], "O58": [8.71, 4.15, 5.61], "O60": [3.43, 9.88, 0.96], "O61": [9.2, 0.48, 4.22], "O62": [9.48, 5.14, 0.96], "O63": [4.68, 7.59, 7.61], "O64": [8.01, 0.35, 9.31], "O66": [2.88, 9.26, 4.51], "O67": [7.76, 0.4, 1.51], "O70": [0.6, 4.02, 2.65], "O71": [5.65, -0.17, 8.28], "O72": [6.23, 5.09, 7.02], "O73": [6.77, 0.44, 3.81], "O76": [5.31, 6.55, 12.09], "O78": [2.66, 0.93, 7.22], "O79": [4.04, 1.86, 9.55], "O80": [7.63, 6.91, 2.24], "O81": [2.47, 1.99, 2.23], "O82": [4.49, 1.86, 4.88], "O83": [1.18, 10.28, 2.69], "O85": [10.09, 7.5, 6.08], "O88": [6.17, 8.67, 10.35], "O89": [5.46, 0.52, 0.56], "O90": [4.33, 0.22, 3.15], "O91": [6.37, 9.39, 5.46], "O93": [2.13, 8.59, 7.12], "O94": [2.91, 8.06, 2.27], "O98": [3.19, 9.78, 9.05], "O103": [0.61, 4.79, 6.19], "O104": [5.35, 2.47, 7.28], "O107": [4.64, 4.62, 8.89], "O108": [9.27, 2.48, 10.46], "Se110": [2.54, -0.22, 10.4]}}]}